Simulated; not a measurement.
{"formula": "Rb2LiEuI6", "space_group": "Fm-3m", "property": "band gap", "method": {"name": "HSE06, without phonons or spin–orbit coupling", "program": "our DFT code", "known_error": "In our tests on three rock-salt chalcogenides of divalent europium, HSE06's gap was 1 to 1.5 eV narrower than the measured one, and we have no test on its other compounds."}, "notes": ["The least direct gap is taken within one spin.", "With divalent europium this gap depends on the code: VASP's is usually about 0.3 eV narrower than our DFT code's.", "Spin–orbit coupling, which is left out, may narrow or close this gap.", "In our tests on 207 iodides, it took 0.2 eV off the gap in the median, and up to 0.5.", "HSE06 with spin–orbit coupling isn't set up here for magnets.", "The remaining notes are on the crystal's structure and ground state.", "r²SCAN can make the volume of a compound of divalent Eu 5% too small."], "caution": "The crystal's structure or ground state is in some doubt; see the notes after the results.", "structure": {"cell": {"a": 11.899}, "sites": [["Rb", "8c", 0.25, 0.25, 0.25], ["Li", "4a", 0, 0, 0], ["Eu", "4b", 0.5, 0.5, 0.5], ["I", "24e", 0.2424, 0, 0]], "relaxed_in": "r²SCAN+rVV10", "starting_structure": "a guess, made by putting other elements into a known structure and scaling its cell"}, "values": {"band_gap_eV": 0.27, "gap_type": "indirect", "valence_top_at": "Γ", "conduction_bottom_at": "L", "least_direct_gap_eV": 0.45, "least_direct_gap_at": "X", "band_gap_with_spin_orbit_eV": null}, "ground_state": {"method": "r²SCAN+rVV10", "program": "our DFT code", "energy_above_hull_meV_per_atom": 60, "band_gap_eV": 0.0, "band_gap_with_spin_orbit_eV": 0.0, "magnetic_order": "ferromagnetic"}, "notes_on_the_results": {"notes": ["Both edges belong to the majority spin.", "The remaining notes are on the crystal's structure and ground state.", "A distortion to a lower symmetry strains the crystal by up to 1.5%, which is averaged out in the structure that is given.", "r²SCAN puts europium's filled 4f states too high, which often closes a gap, and then makes its magnetic order unreliable. In that functional the crystal's electrons nearly fill whole bands, so the real one may well be a semiconductor.", "r²SCAN+rVV10 can choose the wrong magnetic order in a metal."]}, "run_times": {"this_property": ["Our DFT code, HSE06 single point with band energies, 2 runs (10 atoms, 50 k-points, spin-polarised): 2.1 min (bands at 6 k-points) and 2.9 min (bands at 2 k-points) on 16 vCPUs (Intel Xeon).", "Our DFT code, HSE06 single point with band energies (10 atoms, 50 k-points, bands at 2 k-points, spin-polarised): 87 s on 32 vCPUs (Intel Xeon).", "Our DFT code, PBEsol+U single point (10 atoms, 9 k-points, spin-polarised): 8 s on 4 vCPUs (Intel Xeon).", "Our DFT code, PBEsol+U search for the lowest filling of the orbitals (10 atoms, 9 k-points, spin-polarised, light settings): 42 s on 4 vCPUs (Intel Xeon).", "Our DFT code, PBEsol+U single point (10 atoms, 9 k-points, spin-polarised): 11 s on 4 vCPUs (Intel Xeon).", "Together these used 2.2 vCPU-hours."]}}